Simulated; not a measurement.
{"formula": "FeCo2Pt3", "space_group": "Cmmm", "property": "relaxed structure and formation energy", "method": {"name": "r²SCAN", "program": "our DFT code", "known_error": "On magnetic metals in our tests, it missed measured formation enthalpies by 0.08 eV per atom and volumes by 2% on average. Its competing phases and elements may have used any of our builds. Put on one zero, their energies agreed within 0.13 meV per atom in nine of ten, but about one magnetic run in fifty ended in another state."}, "notes": ["A learned potential took the relaxation's first steps, and DFT finished it. No distortion of lower symmetry was looked for, except any that an order of spins or orbitals brings, so the crystal may be unstable against one.", "The values with spin–orbit coupling rest on a further run, with no atom moved and the spins started along c. All the others leave it out. In our tests on six compounds, our DFT code and VASP differed by 0.01 eV per atom on average in the coupling's effect on the formation energy.", "The hull is built from a list of measured and predicted phases of these elements, in the same method. Most of those were relaxed by a learned potential and then loosely by DFT, which in a few left the potential's cell as it was.", "In our tests the cohesive energies of 22 transition metals missed by 0.4 eV per atom on average, and a compound carries its elements' errors in proportion.", "The states at the Fermi level are averaged over about 0.1 eV.", "A label such as Co1 counts that element's sites, in the structure's order.", "The formation energy is relative to ferromagnetic bcc Fe, ferromagnetic fcc Co (lower in r²SCAN than its usual form) and fcc Pt.", "Our list of phases has no other structure of this formula, so none was compared.", "r²SCAN puts the magnetic metals Cr, Fe and Co too low in energy beside many of their compounds, so one that has been made can seem unstable, most of all where that element is among its competing phases. In our tests, the formation energies of CoSb, Co₂P, Zr₂Co, HfCo₂, FeGe, FeSi and Cr₃Si lay about 0.1 to 0.2 eV per atom above measured ones, but those of Pt's alloys with Cr or Fe (CrPt₃, FePt, FePt₃ and Fe₃Pt) lay about as far below.", "r²SCAN can give a metal moments that are too large, or that the real one lacks, and can choose the wrong order."], "structure": {"cell": {"a": 3.864, "b": 11.386, "c": 7.427}, "sites": [["Fe", "4i", 0, 0.3445, 0], ["Co", "2a", 0, 0, 0], ["Co", "2d", 0, 0, 0.5], ["Co", "4j", 0, 0.3264, 0.5], ["Pt", "4l", 0, 0.5, 0.26], ["Pt", "8n", 0, 0.1669, 0.2446]], "relaxed_in": "r²SCAN", "before_relaxation": {"source": "a calculated one from the Alexandria database", "space_group": "Cmmm", "cell": {"a": 3.837, "b": 11.509, "c": 7.475}, "sites": [["Fe", "4i", 0, 0.3386, 0], ["Co", "2a", 0, 0, 0], ["Co", "2d", 0, 0, 0.5], ["Co", "4j", 0, 0.3315, 0.5], ["Pt", "4l", 0, 0.5, 0.2535], ["Pt", "8n", 0, 0.1667, 0.2509]]}}, "values": {"formation_energy_eV_per_atom": -0.223, "energy_above_hull_meV_per_atom": 20, "cohesive_energy_eV_per_atom": 5.42, "band_gap_eV": 0.0, "states_at_fermi_level_per_eV_per_atom": 0.55, "unenhanced_sommerfeld_coefficient_mJ_per_K2_per_mol_of_atoms": 1.29, "density_g_per_cm3": 15.43, "volume_Å3_per_atom": 13.61, "magnetic_order": "ferromagnetic", "kind_of_order_is_decided_in_this_method": true, "net_moment_μB_per_formula_unit": 8.65, "formation_energy_with_spin_orbit_eV_per_atom": -0.21, "band_gap_with_spin_orbit_eV": 0.0, "states_at_fermi_level_with_spin_orbit_per_eV_per_atom": 0.54, "dimensions_of_bonding": 3, "is_polar": false, "nearest_neighbours_Å": {"Co–Co": 2.6, "Fe–Co": 2.62, "Fe–Pt": 2.62, "Co–Pt": 2.63}, "neighbours": {"Fe": "8 Pt (2 at 2.62, 4 at 2.65 and 2 at 2.72 Å), 2 Co at 2.62 Å and 2 Fe at 2.89 Å [cuboctahedron]", "Co1": "4 Fe at 2.62 Å and 8 Pt (4 at 2.63 and 4 at 2.73 Å) [cuboctahedron]", "Co2": "8 Pt (4 at 2.63 and 4 at 2.69 Å) and 4 Co at 2.76 Å [cuboctahedron]", "Co3": "4 Co (2 at 2.60 and 2 at 2.76 Å) and 8 Pt (2 at 2.63, 2 at 2.66 and 4 at 2.71 Å) [cuboctahedron]", "Pt1": "2 Fe at 2.62 Å, 6 Co (2 at 2.63, 2 at 2.66 and 2 at 2.73 Å) and 4 Pt at 2.71 Å [cuboctahedron]", "Pt2": "5 Co (2 at 2.63, 1 at 2.69 and 2 at 2.71 Å), 3 Fe (2 at 2.65 and 1 at 2.72 Å) and 4 Pt (2 at 2.70 and 2 at 2.71 Å) [cuboctahedron]"}, "lowest_mixture_of_other_formulas": [{"formula": "FeCoPt2", "space_group": "P4/mmm", "share_of_atoms": 0.545, "formation_energy_eV_per_atom": -0.293, "structure_is_from": "OQMD"}, {"formula": "FeCo2Pt6", "space_group": "Fmmm", "share_of_atoms": 0.273, "formation_energy_eV_per_atom": -0.228, "structure_is_by_analogy": true}, {"formula": "Co3Pt", "space_group": "P6_3/mmc", "share_of_atoms": 0.182, "formation_energy_eV_per_atom": -0.117, "structure_is_from": "the Materials Project"}], "energy_above_that_mixture_meV_per_atom": 20}, "run_times": {"relaxation_and_ground_state": ["The learned potential PET-OMat, first guess at the structure, which DFT may not use (12 atoms): 10 s on 4 vCPUs (AMD EPYC).", "Our DFT code, r²SCAN single point, 3 runs (12 atoms): from 14 s (300 k-points, light settings) to 25 s (60 k-points, spin-polarised) on 4 vCPUs (AMD EPYC), summing to 58 s.", "Our DFT code, r²SCAN single point, 42 runs (spin-polarised): from 10 s (12 atoms, 300 k-points, light settings) to 2.7 min (24 atoms, 150 k-points, light settings) on 16 vCPUs, summing to 31 min.", "Our DFT code, r²SCAN relaxation, 7 runs (spin-polarised): from 20 s (12 atoms, 240 k-points, 6 steps) to 2.1 min (24 atoms, 324 k-points, 4 steps) on 16 vCPUs (AMD EPYC), summing to 5.8 min.", "Our DFT code, r²SCAN single point, 2 runs (12 atoms, spin-polarised): 35 s (300 k-points, light settings) and 73 s (540 k-points) on 16 vCPUs (AMD EPYC).", "Our DFT code, r²SCAN relaxation (12 atoms, 240 k-points, spin-polarised, 6 steps): 4.1 min on 16 vCPUs (AMD EPYC).", "Our DFT code, r²SCAN single point with band energies (12 atoms, 540 k-points, bands at 244 k-points, spin-polarised): 49 s on 16 vCPUs (AMD EPYC).", "Our DFT code, r²SCAN single point with density of states (12 atoms, 108 k-points, 864-point k-mesh for the density of states, spin-polarised): 21 s on 16 vCPUs (AMD EPYC).", "Our DFT code, r²SCAN+SOC single point with density of states (12 atoms, 108 k-points, 864-point k-mesh for the density of states): 89 s on 16 vCPUs (AMD EPYC).", "Together these used 12 vCPU-hours."]}}